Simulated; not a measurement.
{"formula": "Cs2KVF6", "space_group": "R-3m", "property": "effective masses", "method": {"name": "r²SCAN+U without spin–orbit coupling or phonons, as the bare bands' conductivity masses, averaged over each edge's carriers at 300 K", "program": "The DFT code and BoltzTraP2 26.3.1"}, "notes": ["A carrier's mass is the harmonic mean over directions.", "The distance to the next band is the least at one k-point, among the states within 0.1 eV of the edge.", "A density-of-states mass is that of one band with both spins which would hold as many carriers.", "The moments are held in their order, which a real crystal may have lost at 300 K. Another order, even of nearly the same energy, can halve or double a heavy mass.", "Values are capped at 50 mₑ. A heavier mass is only rough, and the interpolation's noise can make it far too light.", "These masses can depend strongly on the U, and with the same U two codes differed by a quarter in one of our tests. Real carriers in such a crystal may hop as small polarons, which are left out.", "Coordinates of k are in the reciprocal axes of the conventional cell.", "The remaining notes are on the crystal's structure and ground state.", "In our tests on five chlorides and bromides, the gap in r²SCAN with a U was up to 1.5 eV too narrow. We have tested no fluoride, whose gap may be several eV too narrow.", "r²SCAN+U can choose the wrong magnetic order, or give one to a crystal that really has none.", "With a U, an order of the d orbitals can distort a crystal far more than it really does."], "caution": "Some of these results are doubtful; see the notes after them.", "values": {"electron_mass_mₑ": "over 50", "electron_masses_by_direction_mₑ": {"in the ab plane": "over 50", "along c": "over 50"}, "electron_density_of_states_mass_mₑ": 16, "effective_density_of_conduction_states_at_300_K_per_cm3": 1.7e+21, "conduction_bottom_at": "Γ", "distance_to_the_next_conduction_band_of_its_spin_eV": 2.13, "distance_to_the_conduction_bottom_of_the_other_spin_eV": 1.22, "hole_mass_mₑ": "over 50", "hole_masses_by_direction_mₑ": {"in the ab plane": "over 50", "along c": "over 50"}, "hole_density_of_states_mass_mₑ": 26, "effective_density_of_valence_states_at_300_K_per_cm3": 3.4e+21, "valence_top_at": "zone-boundary point k = (0, 0.5, 1)", "distance_to_the_next_valence_band_of_its_spin_eV": 0.0, "distance_to_the_valence_top_of_the_other_spin_eV": "over 3"}, "structure": {"cell": {"a": 6.385, "c": 15.72}, "sites": [["Cs", "6c", 0, 0, 0.2492], ["K", "3a", 0, 0, 0], ["V", "3b", 0, 0, 0.5], ["F", "18h", 0.144, 0.856, 0.5719]], "relaxed_in": "r²SCAN+U (U = 1 eV on V)", "starting_structure": "a measured one from the Crystallography Open Database"}, "ground_state": {"method": "r²SCAN+U", "program": "dft", "energy_above_hull_meV_per_atom": 0, "magnetic_order": "ferromagnetic", "kind_of_order_is_decided_in_this_method": false}, "notes_on_the_results": {"notes": ["Electrons, whose edge lies at Γ: 150 mₑ in the ab plane and 220 along c, with a harmonic mean of 170. Their density-of-states mass, that of one band with both spins which would hold as many carriers as all their valleys do, is 16.4 mₑ. At the edge's own wavevector, the next band of its spin lies 2.31 eV higher. Among the states within 0.1 eV of the edge, that vertical distance falls to about 2.13 eV. The other spin's edge lies about 1.22 eV higher.", "Holes, whose edge lies at the zone-boundary point k = (0, 0.5, 1): 83 mₑ in the ab plane and 160 along c, with a harmonic mean of 99. Their density-of-states mass, that of one band with both spins which would hold as many carriers as all their valleys do, is 26.3 mₑ. At the edge's own wavevector, the next band of its spin lies 0.08 eV lower. Among the states within 0.1 eV of the edge, that vertical distance falls to zero. The other spin's edge lies about 3.51 eV lower.", "The gap of these bands, 1.86 eV, is well under HSE06's, 3.68, but HSE06 can overstate the gaps of such compounds, so either may be the nearer.", "The remaining notes are on the crystal's structure and ground state.", "The crystal's structure is within 0.1 Å of space group Fm-3m.", "The crystal's relaxation began in space group Fm-3m with 10 atoms in the primitive cell, and didn't keep that symmetry.", "The magnetic order is undecided, since the lowest states are too close to rank with confidence."], "on_the_method": {"known_error": "We have no test on magnets or on bands as narrow as its electrons' and holes', whose masses depend strongly on the functional and the U, and whose real carriers often hop as small polarons."}}, "run_times": {"this_property": ["r²SCAN+U single point with band energies, 4 runs (10 atoms, 6×6×6 k-mesh, spin-polarised): from 9 s (bands at 40 k-points) to 23 s (bands at 320 k-points) on 16 vCPUs (AMD EPYC), summing to 65 s.", "BoltzTraP2, band interpolation and Boltzmann transport (10 atoms, 3 bands, 44 irreducible k-points): 3 s on 4 vCPUs (AMD EPYC).", "Together these used 18 vCPU-minutes."]}}